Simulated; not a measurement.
{"formula": "MgSiP2", "space_group": "I-42d", "property": "self-trapping of a carrier as a small polaron", "of": {"carrier": "electron"}, "method": {"name": "r²SCAN supercell at one k-point, searched from several distortions in PBEsol, with the carrier's self-interaction avoided by taking its energy from an orbital of the distorted, neutral cell and its forces from a run with a twentieth of it", "program": "VASP 6.6.1, with our DFT code for the permittivities", "known_error": "In 34 cases in oxides and halides, of which only three were free holes, it agreed with measurement on whether a carrier traps itself."}, "notes": ["A starting distortion around a single atom was calculated for Si and Mg, and for no other element.", "The remaining notes are on the crystal's structure and ground state.", "The gap in r²SCAN is typically 20 to 30% too narrow, by our tests."], "values": {"trapping_energy_eV": 0.0}, "structure": {"cell": {"a": 5.722, "c": 10.192}, "sites": [["Mg", "4a", 0, 0, 0], ["Si", "4b", 0, 0, 0.5], ["P", "8d", 0.2927, 0.25, 0.125]], "relaxed_in": "r²SCAN", "starting_structure": "a calculated one from the Open Quantum Materials Database"}, "ground_state": {"method": "r²SCAN", "program": "our DFT code", "energy_above_hull_meV_per_atom": 0, "magnetic_order": "none"}, "notes_on_the_results": {"notes": ["The supercell has 48 atoms, and its images lie 10.4 Å apart. In that cell, at one mean-value k-point, away from Γ, VASP relaxed three starting distortions with PBEsol, in which none bound the electron, and then the likeliest of them with r²SCAN. In r²SCAN, at that k-point, the undistorted cell's lowest empty orbital is 44% on Si, 32% on P and 24% on Mg, counting only what lies within spheres about the atoms, which would miss much of it if it is s-like.", "No self-trapped electron was found. From the likeliest starting structure it spread too far to count as localised in both functionals, even when the forces that it exerts on the atoms were artificially increased. So the trapping energy is given as 0. A large polaron, wider than the cell, isn't ruled out."]}, "run_times": {"this_property": ["Our DFT code, r²SCAN single point (8 atoms, 75 k-points): 5 s on 4 vCPUs (AMD EPYC).", "Our DFT code, r²SCAN DFPT Γ-point phonons, permittivity and Born charges with their ground state (8 atoms, 5×5×5 k-mesh, 5×5×5 k-mesh for the density and further k-points of its own for the field's response): 1.8 min on 4 vCPUs (Intel Xeon)."]}}